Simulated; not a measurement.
{"formula": "AgPd(BF4)F2", "space_group": "P1", "property": "large polarons", "method": {"name": "r²SCAN, by Fröhlich's model and Feynman's solution of it, from the band masses, the Born charges and the vibrations at Γ", "program": "dft", "known_error": "In our tests on six simple semiconductors and halides, the electrons' coupling lay within 20% of the value that follows from measurements in five (listed by Devreese, arXiv:cond-mat/0004497) and was half of it in CuCl (whose measured phonon we took from memory), and holes, edges of d or f bands and compounds of Pb, Bi or Po weren't tested."}, "notes": ["Masses are in electron masses, at the polar phonons' energy from each band edge, and α is the Fröhlich coupling. The model leaves out short-range forces, which can trap a carrier whatever its α.", "Here k is in the reciprocal vectors of the cell that is given.", "The remaining notes are on the crystal's structure and ground state.", "r²SCAN puts Cu's and Ag's filled d levels too high, so such a compound's gap is typically 1 to 2 eV too narrow, and can close."], "caution": "Some of these results are doubtful; see the notes after them.", "values": {"electron_frohlich_coupling": 16.9, "electron_polaron_binding_meV": null, "electron_polaron_mass_m_e": null, "hole_frohlich_coupling": 9.66, "hole_polaron_binding_meV": null, "hole_polaron_mass_m_e": null, "mean_longitudinal_polar_phonon_meV": 28}, "structure": {"cell": {"a": 4.381, "b": 4.688, "c": 6.905, "alpha": 87.29, "beta": 93.88, "gamma": 62.57}, "sites": [["Ag", "1a", 0, 0, 0], ["Pd", "1a", 0.5216, 0.1862, 0.3674], ["B", "1a", 0.6114, 0.6376, 0.6684], ["F", "1a", 0.2911, 0.8896, 0.6847], ["F", "1a", 0.2825, 0.6218, 0.2553], ["F", "1a", 0.4837, 0.0568, 0.1065], ["F", "1a", 0.5786, 0.3498, 0.6366], ["F", "1a", 0.7556, 0.7083, 0.5055], ["F", "1a", 0.8362, 0.5664, 0.8345]], "relaxed_in": "r²SCAN", "starting_structure": "a calculated one from the Alexandria database"}, "ground_state": {"method": "r²SCAN", "program": "dft", "energy_above_hull_meV_per_atom": 115, "magnetic_order": "none"}, "notes_on_the_results": {"notes": ["ε∞ is 2.93 and ε₀ is 5.49, and 1/ε∞ − 1/ε₀, as a mean over directions, is 0.158. The longitudinal polar modes that screen most lie between 7 and 136 meV. One mean stands for them only roughly.", "Electrons, at the zone-boundary point k = (0, 0.5, 0.5): the conductivity mass is 12, and α uses ⟨√m⟩² = 18. Summed over the polar modes, α is 16.86, and with a mean phonon of 28 meV the length √(ħ/2mω) is 2.7 Å. The polaron is bound by 923 meV, and its mass is 100000. With the band's anisotropy, the coupling is taken to add to the polaron's mass as α = 26.10 would in a round band. By direction and band, the masses run from about 4.7 to 100 or more, so one mass stands for them only roughly. The polaron's binding and mass count as no value, since so strongly coupled a carrier may well trap itself and hop, which a large polaron's model doesn't describe.", "Holes, at a point near k = (0.37, 0.6, 0.23): the conductivity mass is 4.5, and α uses ⟨√m⟩² = 5.7. Summed over the polar modes, α is 9.66, and with a mean phonon of 28 meV the length √(ħ/2mω) is 4.9 Å. The polaron is bound by 360 meV, and its mass is 1300. With the band's anisotropy, the coupling is taken to add to the polaron's mass as α = 12.13 would in a round band. By direction and band, the masses run from about 2.2 to 23 or more, so one mass stands for them only roughly. The polaron's binding and mass count as no value, since so strongly coupled a carrier may well trap itself and hop, which a large polaron's model doesn't describe.", "With so narrow a calculated gap, ε∞ and a light band's mass can be far off, and the polarons' values with them.", "The remaining notes are on the crystal's structure and ground state.", "The crystal's relaxation moved far from the starting structure."]}, "run_times": {"this_property": ["r²SCAN DFPT Γ-point phonons, permittivity and Born charges with their ground state (9 atoms, 196 k-points, further k-points of its own for the field's response): 58 s on 16 vCPUs (Intel Xeon).", "r²SCAN single point with band energies, 2 runs (9 atoms, 80 k-points): 13 s (bands at 189 k-points) and 17 s (bands at 393 k-points) on 16 vCPUs (Intel Xeon).", "r²SCAN single point with band energies (9 atoms, 80 k-points, bands at 1 k-point): 16 s on 4 vCPUs (Intel Xeon).", "Together these used 25 vCPU-minutes."]}}